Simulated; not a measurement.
{"formula": "SbSI", "space_group": "Pnma", "property": "the gap and the moments in a hybrid functional", "method": {"name": "a hybrid functional, starting from the crystal as relaxed in r²SCAN+rVV10", "program": "dft", "settings": {"hybrid": "r2SCANh"}, "run_in": "r²SCANh", "as_run": ["The DFT code calculated the crystal as relaxed in r²SCAN+rVV10, with no atom moved, in r²SCANh, which has 10% exact exchange at every range, with the rest of exchange and correlation from r²SCAN."], "in_general": "Bands and any moments are made self-consistent in the hybrid from the ground state's magnetic order, with atoms held and without spin–orbit coupling. The less a crystal screens, the more exact exchange it needs. In our tests against 125 nonmagnetic solids' measured gaps, HSE06 was mostly nearer where PBE0 gave under 5 eV, which averaged 0.5 too wide. PBE0 was nearer above. Beyond 6.5 eV both fell short. The DFT code gives the levels and the moments, and our own scripts find the band edges among them.", "caveats": ["Spin–orbit coupling, which is left out, may narrow this gap. In our tests on 207 iodides, pooled over methods from PBE and r²SCAN to hybrids and G₀W₀, it took 0.2 eV off the gap in the median, and up to 0.5."]}, "notes": ["The DFT code calculated the crystal as relaxed in r²SCAN+rVV10, with no atom moved, in r²SCANh, which has 10% exact exchange at every range, with the rest of exchange and correlation from r²SCAN."], "structure": {"cell": {"a": 8.633, "b": 4.087, "c": 10.227}, "sites": [["Sb", "4c", 0.1176, 0.25, 0.1238], ["S", "4c", 0.346, 0.25, 0.4548], ["I", "4c", 0.0088, 0.25, 0.6731]], "relaxed_in": "r²SCAN+rVV10", "starting_structure": "a measured one from the Crystallography Open Database"}, "values": {"band_gap_by_r²SCANh_in_eV": 2.36}, "notes_on_the_results": {"notes": ["Band gap (r²SCANh): 2.36 eV, indirect, from a point near k = (0, 0.2, 0) to a point near k = (0.33, 0, 0.44). The least direct gap is 2.46 eV, at a point near k = (0.25, 0, 0.38). Spin–orbit coupling, which is left out, may narrow this gap. In our tests on 207 iodides, pooled over methods from PBE and r²SCAN to hybrids and G₀W₀, it took 0.2 eV off the gap in the median, and up to 0.5. r²SCAN+rVV10's own gap is 1.88 eV, and its least direct gap is 1.96 eV. Here k is in the reciprocal axes of the conventional cell."]}, "run_times": {"this_calculation": ["r²SCANh single point with band energies (12 atoms, 32 k-points, bands at 7 k-points): 3.0 min on 16 vCPUs (AMD EPYC)."]}}